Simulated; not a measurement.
{"formula": "VMo4Cr", "space_group": "P4/mmm", "property": "plasma frequency and Fermi velocity", "method": {"name": "r²SCAN", "program": "The DFT code and BoltzTraP2 26.3.1", "known_error": "In our tests on 28 metals, its plasma frequencies missed the measured ones by 13% in the median and were mostly too high, most of all in the magnets Fe and FeSn, at 1.7 and 2.6 times the measured."}, "notes": ["BoltzTraP2 interpolated the bands from 1397 irreducible k-points. The sums over the Fermi surface are at 300 K, without spin–orbit coupling. The plasma frequency is Drude's, unscreened. All electrons are taken to have one mean free path λ, which isn't calculated. Correlations that make electrons heavier are left out.", "The remaining notes are on the crystal's structure and ground state.", "r²SCAN puts the magnetic metals Cr, Fe and Co too low in energy beside many of their compounds, so one that has been made can seem unstable, most of all where that element is among its competing phases."], "structure": {"cell": {"a": 3.076, "c": 9.216}, "sites": [["V", "1a", 0, 0, 0], ["Mo", "2g", 0, 0, 0.3382], ["Mo", "2h", 0.5, 0.5, 0.1664], ["Cr", "1d", 0.5, 0.5, 0.5]], "relaxed_in": "r²SCAN", "starting_structure": "a calculated one from the Alexandria database"}, "values": {"plasma_frequency_eV": 7.04, "rms_fermi_velocity_1e5_m_per_s": 7.11, "resistivity_times_mean_free_path_1e-16_ohm_m2": 7.51, "lowest_plasma_frequency_eV": 6.83, "highest_plasma_frequency_eV": 7.14, "resistivity_times_mean_free_path_along_best_axis_1e-16_ohm_m2": 7.5, "resistivity_times_mean_free_path_along_worst_axis_1e-16_ohm_m2": 7.52}, "ground_state": {"method": "r²SCAN", "program": "dft", "energy_above_hull_meV_per_atom": 86, "magnetic_order": "none"}, "notes_on_the_results": {"notes": ["The plasma frequency is 7.14 eV in the ab plane and 6.83 along c, with a root mean square of 7.04. On their own k-mesh, these sums have 0.54 states per eV and atom at the Fermi level.", "The resistivity times λ is 7.52 × 10⁻¹⁶ Ω m² in the ab plane and 7.50 along c, with a harmonic mean of 7.51."]}, "run_times": {"this_property": ["r²SCAN single point with band energies, 5 runs (6 atoms, 486 k-points): from 10 s (bands at 98 k-points) to 20 s (bands at 320 k-points) on 4 vCPUs (AMD EPYC), summing to 80 s.", "r²SCAN single point with band energies, 2 runs (6 atoms, 486 k-points): 9 s (bands at 528 k-points) and 9 s (bands at 1,397 k-points) on 16 vCPUs (AMD EPYC).", "BoltzTraP2, band interpolation and Boltzmann transport, 4 runs (6 atoms): from 10 s (8 bands, 216 irreducible k-points) to 23 s (9 bands, 1,397 irreducible k-points) on 4 vCPUs (AMD EPYC), summing to 59 s.", "Together these used 14 vCPU-minutes."]}}